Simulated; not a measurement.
{"formula": "GeSe", "space_group": "Pnma", "property": "Seebeck coefficient against doping and temperature", "of": {"carriers": "holes"}, "method": {"name": "Boltzmann equation at a constant relaxation time, on r²SCAN's bands with spin–orbit coupling and without rVV10", "program": "The DFT code and BoltzTraP2 26.3.1", "known_error": "In our only tests with gaps over 1 eV in r²SCAN, on three oxides and TiCoSb, whose gaps reach 2.2 eV, it fell short of all 14 measured coefficients, typically by a third. Our checks add no k-points between the lines that a note describes, so a value can occasionally be off by several times what they show, above all where many bands cross near an edge, as in a supercell."}, "notes": ["Each mass is that of one parabolic band with as many holes and the same conductivity or Seebeck coefficient. Those are of the holes alone, and count the undoped crystal's own among them.", "The values without an axis are for grains of all orientations side by side.", "While one sign of carrier conducts, the coefficient depends on how the relaxation time changes with energy, and not on its length. The second set of values has scattering in proportion to the density of states, which in doped crystals missed measurements by more, nearly always falling short, and sometimes had the wrong sign.", "The highest power factor is sought among the dopings of 10¹⁷ to 10²¹ per cm³ that give the coefficient the carriers' own sign, and leave the Fermi level within 0.5 eV of the gap.", "Doping only moves the Fermi level in the static crystal's bands, which is crude at 10²¹ per cm³. Phonon drag and polarons are left out, and whether the crystal can be so doped or so heated isn't calculated.", "The remaining notes are on the crystal's structure and ground state.", "A real form can lie above another if it is made at high pressure or temperature. DFT can also misrank two forms, as r²SCAN puts rutile above anatase, and hcp Co above bcc."], "caution": "Some of these results are doubtful; see the notes after them.", "values": {"net_doping_per_cm3": [1e+18, 1e+19, 1e+20, 1e+21], "seebeck_coefficient_microvolt_per_K": {"300 K": [544, 348, 173, 58], "600 K": [653, 456, 264, 104], "900 K": [516, 510, 317, 139]}, "seebeck_coefficient_with_scattering_by_density_of_states_microvolt_per_K": {"300 K": [482, 286, 115, 28], "600 K": [577, 380, 192, 59], "900 K": [316, 434, 246, 88]}, "seebeck_coefficient_by_axis_microvolt_per_K": {"a": {"300 K": [526, 330, 155, 49], "600 K": [631, 434, 244, 91], "900 K": [387, 489, 299, 128]}, "b": {"300 K": [556, 360, 184, 76], "600 K": [681, 484, 292, 128], "900 K": [647, 544, 349, 164]}, "c": {"300 K": [567, 371, 192, 51], "600 K": [660, 462, 266, 93], "900 K": [578, 505, 309, 123]}}, "conductivity_over_relaxation_time_1e18_per_ohm_m_s": {"300 K": [0.028, 0.28, 3.0, 31], "600 K": [0.03, 0.3, 3.1, 30], "900 K": [0.035, 0.3, 3.0, 28]}, "conductivity_over_relaxation_time_by_axis_1e18_per_ohm_m_s": {"a": {"300 K": [0.042, 0.42, 4.1, 34], "600 K": [0.039, 0.39, 3.8, 31], "900 K": [0.045, 0.35, 3.4, 29]}, "b": {"300 K": [0.018, 0.18, 2.0, 29], "600 K": [0.023, 0.23, 2.4, 30], "900 K": [0.029, 0.26, 2.7, 30]}, "c": {"300 K": [0.023, 0.24, 2.8, 30], "600 K": [0.029, 0.29, 3.0, 29], "900 K": [0.032, 0.29, 2.9, 26]}}, "undoped_seebeck_coefficient_microvolt_per_K": {"600 K": -538, "900 K": -360}, "undoped_seebeck_coefficient_with_scattering_by_density_of_states_microvolt_per_K": {"600 K": -740, "900 K": -467}, "undoped_seebeck_coefficient_by_axis_microvolt_per_K": {"a": {"600 K": -720, "900 K": -503}, "b": {"600 K": -110, "900 K": -54}, "c": {"600 K": -189, "900 K": -207}}, "undoped_conductivity_over_relaxation_time_1e18_per_ohm_m_s": {"600 K": 0.00045, "900 K": 0.026}, "undoped_conductivity_over_relaxation_time_by_axis_1e18_per_ohm_m_s": {"a": {"600 K": 0.00091, "900 K": 0.047}, "b": {"600 K": 0.00019, "900 K": 0.013}, "c": {"600 K": 0.00025, "900 K": 0.017}}, "undoped_carriers_of_each_sign_per_cm3": {"600 K": 3600000000000000.0, "900 K": 2.3e+17}, "fermi_level_below_the_valence_band_top_eV": {"300 K": [-0.09, -0.03, 0.05, 0.22], "600 K": [-0.25, -0.13, 0.01, 0.21], "900 K": [-0.42, -0.25, -0.06, 0.18]}, "conductivity_mass_in_electron_masses": {"300 K": [1.0, 1.0, 0.95, 0.91], "600 K": [0.93, 0.93, 0.92, 0.94], "900 K": [0.94, 0.94, 0.94, 1.0]}, "seebeck_mass_in_electron_masses": {"300 K": [1.5, 1.5, 1.6, 2.0], "600 K": [1.7, 1.7, 1.8, 1.9], "900 K": [1.8, 1.8, 1.8, 1.8]}, "highest_power_factor_over_relaxation_time_1e10_W_per_m_K2_s": {"300 K": 11, "600 K": 33, "900 K": 55}, "doping_at_that_power_factor_per_cm3": {"300 K": 3e+20, "600 K": 7e+20, "900 K": 9e+20}, "seebeck_coefficient_at_that_power_factor_microvolt_per_K": {"300 K": 105, "600 K": 128, "900 K": 150}, "gap_of_these_bands_eV": 1.03}, "structure": {"cell": {"a": 10.957, "b": 3.798, "c": 4.547}, "sites": [["Ge", "4c", 0.1242, 0.25, 0.1164], ["Se", "4c", 0.3518, 0.25, 0.9896]], "relaxed_in": "r²SCAN+rVV10", "starting_structure": "a measured one from the Crystallography Open Database"}, "ground_state": {"method": "r²SCAN+rVV10", "program": "dft", "energy_above_hull_meV_per_atom": 29, "magnetic_order": "none"}, "notes_on_the_results": {"notes": ["The undoped crystal's own electrons and holes change the coefficient by 10 μV/K or more up to 10¹⁸ per cm³ at 900 K, and the second set's often at heavier doping and lower temperature too. Those values hang on the gap, and on giving electrons and holes the same relaxation time. r²SCAN usually makes a gap too narrow. HSE06 gives these bands a gap of 1.34 eV.", "The bands have a gap of 1.03 eV, against a gap of 1.05 eV without spin–orbit coupling.", "Within 0.3 eV of their top, the valence bands have maxima at Γ (one valley) and at a point near k = (0, 0, 0.32) (2 valleys, 0.07 eV lower). Here k is in the reciprocal axes of the conventional cell. Valleys with a barrier of under 15 meV between them count as one. Where two bands cross, the interpolation can make the crossing look like a valley.", "The sums count the calculated bands' states within 1.2 eV of the band edges, with BoltzTraP2's limit on the Fermi function's argument (fd._FD_XMAX) set to 60. For the second set, our script finds the mean squared velocity at each energy in bins of 0.005 meV, on up to eight randomly shifted k-meshes.", "BoltzTraP2 interpolated the bands from 2,109 k-points that symmetry leaves distinct, and misses further points near the edges by about 1 meV. The crystal's lattice planes lie up to 11.0 Å apart, so each k-point near a band edge was put on a line of 12 across the zone, at right angles to those planes. As a check, the sums were repeated with lines of half as many, and with a Fourier series that is smoother from one line to the next, each time with other random shifts. That changes the given tables of Seebeck coefficients and conductivities by 4% or less, with a coefficient's size taken as at least 86 μV/K and at most 500.", "The undoped values hang on the gap, and the coefficient above all on the assumption that electrons and holes have the same relaxation time. At 600 K they hold only for a perfect crystal, since a real one's defects can outnumber so few carriers. At 300 K so few carriers cross the gap that they aren't given.", "The remaining notes are on the crystal's structure and ground state.", "The crystal lies 29 meV per atom above another structure of this formula, one from Alexandria in space group R-3m.", "At its size, the gap in r²SCAN+rVV10 is typically 20 to 40% too narrow, by our tests, and can be under half the real one."]}, "run_times": {"this_property": ["r²SCAN single point, 2 runs (8 atoms): 7 s (60 k-points) and 16 s (210 k-points) on 4 vCPUs (Intel Xeon).", "r²SCAN single point with band energies, 2 runs (8 atoms, 60 k-points): 18 s (bands at 11 k-points) and 35 s (bands at 84 k-points) on 4 vCPUs (Intel Xeon).", "r²SCAN+SOC single point with band energies, 4 runs (8 atoms, 60 k-points): from 31 s (bands at 48 k-points) to 2.8 min (bands at 260 k-points) on 16 vCPUs, summing to 7.2 min.", "r²SCAN+SOC single point with band energies, 6 runs (8 atoms, 60 k-points): from 8.2 min (bands at 246 k-points) to 18 min (bands at 247 k-points) on 4 vCPUs (Intel Xeon), summing to 86 min.", "BoltzTraP2, band interpolation and Boltzmann transport, 3 runs (8 atoms, 9 bands): from 50 s to 1.7 min (both of those: 2,109 irreducible k-points) on 4 vCPUs (AMD EPYC), summing to 4.1 min.", "BoltzTraP2, band interpolation and search for valleys (8 atoms, 9 bands, 638 irreducible k-points): 18 s on 4 vCPUs (Intel Xeon).", "Together these used 8.0 vCPU-hours."]}}